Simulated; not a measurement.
{"formula": "Ag3Te2Se", "space_group": "Immm", "property": "optical response and colour of a metal", "method": {"name": "r²SCAN", "program": "dft", "known_error": "In our tests on 21 metals, its reflectance near 633 nm missed the measured one by 4 percentage points in the median, but by 19 to 28 in copper, TiN and AuAl₂, and in an earlier test by 38 in VN."}, "notes": ["The spectrum is that of independent particles, without local fields or spin–orbit coupling. The free electrons' damping isn't calculated, but taken as 0.1 eV. The transitions between bands are smeared by 0.1 eV, and their lifetimes, which would smooth peaks and dips, are left out.", "A reflectance is a flat surface's at normal incidence, and the colour is that of its mirror reflection in daylight. They and ε are means over polarisations. The film is free-standing and has that mean ε, and the sunlight is AM1.5G. The sphere is far smaller than the wavelength, and a value for a range is a mean over photon energy. The dip is the lowest clear local minimum from 390 to 750 nm, and its place is only rough.", "r²SCAN puts the filled d bands of Ag too high, so any transitions from them begin too low, in a true metal by some tenths of an eV.", "The lowest plasmon is taken as the first energy at which ε₁ rises through zero with an ε₂ under 2, or under 5 if that zero is sharp. The strongest peak of energy loss can lie far higher."], "values": {"unscreened_plasma_energy_of_free_electrons_eV": 6.19, "least_unscreened_plasma_energy_over_polarisations_eV": 5.76, "polarisation_of_plasmon_and_onset": "along b", "lowest_plasmon_eV": 2.59, "interband_onset_eV": null, "width_of_clear_window_above_plasmon_eV": 0.53, "reflectance_percent": {"450 nm": 3, "550 nm": 85, "633 nm": 91, "650 nm": 92}, "permittivity_at_633_nm": {"ε1": -8.8, "ε2": 1.3}, "dip_in_reflectance": {"wavelength_nm": 450, "reflectance_percent": 3}, "interband_ε2": {"0.5 eV": 74, "0.75 eV": 34, "1 eV": 13, "1.25 eV": 5.1, "1.5 eV": 2.2, "2 eV": 0.78, "3 eV": 0.59, "5 eV": 7.2}, "plasmonic_quality_−ε1/ε2_at_633_nm": 6.6, "colour_CIELAB": {"L*": 92, "a*": -15, "b*": 82, "C*": 84}, "sunlight_absorbed_by_an_opaque_piece_percent": 22, "daylight_through_a_10_nm_film_percent": 82, "width_of_hyperbolic_range_eV": 0.0, "absorption_of_a_small_sphere_in_water_um2_per_um3": {"400 to 700 nm": 44, "700 to 1350 nm": 1.4}, "mean_interband_ε2_from_800_to_2500_nm": 21}, "structure": {"cell": {"a": 4.013, "b": 5.736, "c": 12.157}, "sites": [["Ag", "2a", 0, 0, 0], ["Ag", "4i", 0, 0, 0.3441], ["Te", "4j", 0.5, 0, 0.1669], ["Se", "2d", 0.5, 0, 0.5]], "relaxed_in": "r²SCAN", "starting_structure": "a calculated one from the Alexandria database"}, "ground_state": {"method": "r²SCAN", "program": "dft", "energy_above_hull_meV_per_atom": 63, "magnetic_order": "none"}, "notes_on_the_results": {"notes": ["The free electrons' plasma energy is 6.19 eV (6.2 along a, 6.6 along b and 5.8 along c). The plasmon is given for light polarised along b, where the crystal conducts best. With the transitions between bands, the lowest plasmon lies at 2.59 eV, where that polarisation's ε₁ rises through zero and ε₂, with the free electrons' part, is 0.59. By axis, the lowest plasmons are: 2.66 eV along a, 2.59 eV along b and 2.62 eV along c.", "Up to 8 eV, the mean ε₂ of the transitions between bands has a local peak of 16 at 4.0 eV. For light polarised along b, the ε₂ of the transitions between bands is already over 1 at 0.3 eV, the lowest energy that is looked at, so no onset is given. But it falls under 1 higher up. Counting only energies below 5 eV, it stays there longest from 1.69 eV, and that stretch ends at 3.12 eV. It stays under 1 from the plasmon up to 3.12 eV, which is a clear window of 0.53 eV.", "Between 0.5 and 5 eV, a small sphere of it in water absorbs with its most prominent peak at 2.31 eV, where its cross-section for each volume is 262 μm² per μm³ and ε is −3.5 + 0.86i for the polarisation that absorbs most. The sphere's plasmon needs ε₁ near −3.5 and a small ε₂.", "From 6.86 eV to 7.07 eV, ε₁ is negative for one polarisation and positive for another, and that is the widest of several such stretches. But to count as hyperbolic it has to be larger in size than ε₂ in both, and no such range is 0.05 eV wide. Within that stretch it comes nearest at 6.99 eV, where ε is 0.23 + 2.4i along a, 0.00 + 2.4i along b and −0.24 + 2.3i along c."]}, "run_times": {"this_property": ["r²SCAN single point with independent-particle optics (6 atoms, 432 k-points, 94 bands, k·p interpolation between the k-points): 78 s on 4 vCPUs (AMD EPYC)."]}}